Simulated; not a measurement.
{"formula": "Rb3TaS4", "space_group": "Pnma", "property": "electronic permittivity and Born charges", "method": {"name": "HSE06 perturbation theory, with the ions held, on the structure from r²SCAN+rVV10", "program": "dft", "known_error": "In our tests of HSE06 on 19 crystals without moments, the electronic permittivity was typically 2% from the measured one, and at worst 35% too low."}, "notes": ["The indices and the reflectance, at normal incidence, hold well below the gap and above the vibrations, and the polarisability is by Clausius and Mossotti's relation. A single permittivity is a mean over directions, and the single index and the reflectance follow from the mean electronic permittivity. The principal indices are listed lowest first, and the birefringence is their spread.", "Tensors have x along a and y in the plane of a and b, and a Born tensor is that of the atom at its site's listed position, with a row for each direction of the field. An element's sites are numbered in the structure's order.", "The structure's stability wasn't tested in HSE06.", "The values leave out spin–orbit coupling.", "The remaining notes are on the crystal's structure and ground state.", "The gap in r²SCAN+rVV10 is typically 20 to 30% too narrow, by our tests."], "structure": {"cell": {"a": 9.559, "b": 10.975, "c": 9.601}, "sites": [["Rb", "4c", 0.1422, 0.25, 0.0853], ["Rb", "8d", 0.0509, 0.5419, 0.29], ["Ta", "4c", 0.2179, 0.25, 0.5159], ["S", "4c", -0.0015, 0.25, 0.4226], ["S", "4c", 0.1999, 0.25, 0.7516], ["S", "8d", 0.1672, 0.5786, 0.9494]], "relaxed_in": "r²SCAN+rVV10", "starting_structure": "a calculated one from the Materials Project"}, "values": {"electronic_permittivity": 3.39, "refractive_index": 1.84, "principal_refractive_indices": [1.833, 1.84, 1.854], "birefringence": 0.021, "reflectance_below_the_gap": 0.088, "electronic_polarisability_Å3_per_formula_unit": 26.7, "electronic_permittivity_tensor": [[3.39, 0, 0], [0, 3.44, 0], [0, 0, 3.36]], "born_charges_e": [{"site": "Rb1", "mean": 1.38, "tensor": [[1.49, 0, 0], [0, 1.15, 0], [-0.08, 0, 1.5]]}, {"site": "Rb2", "mean": 1.17, "tensor": [[1.15, -0.18, -0.04], [-0.03, 1.27, -0.07], [-0.11, -0.1, 1.1]]}, {"site": "Ta", "mean": 2.57, "tensor": [[2.45, 0, 0.03], [0, 2.74, 0], [-0.09, 0, 2.52]]}, {"site": "S1", "mean": -1.55, "tensor": [[-2.53, 0, -0.71], [0, -0.89, 0], [-0.57, 0, -1.22]]}, {"site": "S2", "mean": -1.57, "tensor": [[-0.92, 0, 0.11], [0, -0.87, 0], [0.14, 0, -2.92]]}, {"site": "S3", "mean": -1.59, "tensor": [[-1.39, -0.72, -0.28], [-0.93, -2.33, -0.53], [-0.29, -0.61, -1.04]]}]}, "ground_state": {"method": "r²SCAN+rVV10", "program": "dft", "energy_above_hull_meV_per_atom": 0, "magnetic_order": "none"}, "run_times": {"this_property": ["HSE06 single point (32 atoms, 4 k-points): 28 s on 16 vCPUs (AMD EPYC).", "HSE06 DFPT permittivity and Born charges with their ground state (32 atoms, 4 k-points, further k-points of its own for the field's response): 1.8 min on 32 vCPUs (AMD EPYC).", "Together these used 66 vCPU-minutes."]}}